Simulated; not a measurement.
{"formula": "CuMgVO4", "space_group": "Cmcm", "property": "point defect", "of": {"defect": "V on Mg's site"}, "method": {"name": "HSE06 supercell at one k-point, with the atoms held where r²SCAN left them after a search in PBEsol, and corrected for its size", "program": "VASP 6.6.1, with our DFT code for the band gap and the permittivities, and pydefect 0.10.1 for the correction"}, "notes": ["Charges from +3 to −3 were calculated, in a supercell of 84 atoms whose images lie 9.6 Å apart. There, at one mean-value k-point, away from Γ, VASP relaxed 38 defect structures with PBEsol, and then, with r²SCAN, the best at each charge that the defect held. A relaxation stops, often at its first step in the second functional, once it is predicted to gain under 4 meV more in the first or 8 meV in the second, and that gain is counted. One that runs out of steps may have up to 50 meV left. The size correction (after Kumagai and Oba) uses a static permittivity of 9.6 to 16.5 by axis.", "Only the nearest neighbours are listed, so longer bonds may be left out.", "The remaining notes are on the crystal's structure and ground state.", "r²SCAN binds monovalent Cu in oxides too weakly against divalent Cu and the metal, by about 0.1 eV for each Cu atom in our test against measurement. So it makes Cu₂O unstable against CuO and Cu, though the real one is stable.", "r²SCAN puts Cu's and Ag's filled d levels too high, so such a compound's gap is typically 0.8 to 1.5 eV too narrow, and can close."], "caution": "Some of these results are doubtful; see the notes after them.", "values": {"host_band_gap_eV": 2.64, "stable_charges": [1, 0, -1], "further_charges_may_be_stable": true, "transition_levels": [{"charges": "+1/0", "above_valence_band_eV": 1.49, "below_conduction_band_eV": 1.15}, {"charges": "0/-1", "above_valence_band_eV": 2.41, "below_conduction_band_eV": 0.23}]}, "structure": {"cell": {"a": 5.7, "b": 8.624, "c": 6.246}, "sites": [["Cu", "4c", 0, 0.3362, 0.25], ["Mg", "4a", 0, 0, 0], ["V", "4c", 0, 0.6436, 0.25], ["O", "8f", 0, 0.2412, 0.5299], ["O", "8g", 0.2479, 0.0231, 0.25]], "relaxed_in": "r²SCAN", "starting_structure": "a calculated one from the Materials Project"}, "ground_state": {"method": "r²SCAN", "program": "our DFT code", "energy_above_hull_meV_per_atom": 19, "magnetic_order": "none"}, "notes_on_the_results": {"notes": ["VASP then ran HSE06 on six of the defect's structures and on the perfect cell, with the atoms held. Those are the states that were stable in r²SCAN or might become so, with any other spin that lay lowest in PBEsol but that neither of the two could hold, and the hybrid hasn't tested any other charge. The valence-band top is the perfect cell's highest level, moved by r²SCAN's step from its k-point to the true top, and the gap of 2.6 eV is HSE06's by our DFT code.", "As the Fermi level rises through the gap, the defect's charge goes from +1 to 0, then −1. (+1/0) lies 1.49 eV above the valence-band top and 1.15 eV below the conduction-band bottom. (0/−1) lies 2.41 eV above the valence-band top and 0.23 eV below the conduction-band bottom.", "Counting from the valence-band top, the study from r²SCAN's energies, in the same gap, has (+2/+1) at 0.49 eV; (+1/0) at 1.38 eV.", "At a charge of +1, with two unpaired electrons and 87% of the atoms' spin on one V, it has 6 O at 2.03 Å, where Mg had 6 O at 2.09 to 2.12 Å. At a charge of 0, with three unpaired electrons and 71% of the atoms' spin on one V, it has 6 O at 2.02 to 2.07 Å, where Mg had 6 O at 2.09 to 2.12 Å. At a charge of −1, with four unpaired electrons and 50% of the atoms' spin on one V, it has 6 O at 2.01 to 2.07 Å, where Mg had 6 O at 2.09 to 2.12 Å.", "At a charge of −1, HSE06 leaves a force of 2.0 eV/Å, net of any in the perfect cell, on an atom, so that state might gain up to some tenths of an eV by relaxing.", "Where V has a partly filled d or f shell, its levels are less sure, since its structures and spins come from semilocal functionals, and a hybrid too can misplace such a shell. At a charge of +3 a state with two unpaired electrons lay lowest in PBEsol, but had some of its charge in a band. So the one that was kept, with no unpaired electrons, may be an excited state, and that charge more stable than it seems.", "These further numbers aren't settled. Another state at a charge of +3 isn't counted, since a carrier is held only weakly or loosely, and a distortion that wasn't calculated might trap it. If it is counted, then by HSE06's own states, at +3, +2, +1, 0 and −1, the uncounted state at a charge of +3 misses being stable by 0.24 eV. The energy of so spread a hole depends on the cell. At its one k-point, the perfect crystal's highest filled level lies 0.11 eV below the valence-band top, and the hole gains up to 0.14 eV by exchange with itself.", "In the study in r²SCAN, the last electron at a charge of −1 is bound hardly more deeply, if at all, than one that traps itself in the perfect crystal, which gains 0.24 eV with its self-interaction avoided. So it may belong or pass to the host, and that charge may not be stable. In such a compound of V, HSE06's gap may be too wide as well as too narrow, and the levels' depths err with it."], "on_the_method": {"known_error": "This sort of defect wasn't checked systematically, but donors' levels deeper than 0.1 eV were 0.3 eV from measured ones on average, and anion vacancies' 0.5 eV."}}, "run_times": {"this_property": ["Our DFT code, r²SCAN single point (14 atoms, 60 k-points): 9 s on 4 vCPUs (AMD EPYC).", "Our DFT code, HSE06 single point with band energies (14 atoms, 180 k-points, bands at 3 k-points): 1.7 min on 16 vCPUs (AMD EPYC).", "Our DFT code, r²SCAN single point with band energies (14 atoms, 180 k-points, bands at 4 k-points): 14 s on 4 vCPUs (AMD EPYC).", "Our DFT code, r²SCAN DFPT Γ-point phonons, permittivity and Born charges with their ground state (14 atoms, 128 k-points, further k-points of its own for the field's response): 36 s on 16 vCPUs (AMD EPYC).", "pydefect, finite-size charge corrections, 47 runs: 2 to 3 s each on 4 vCPUs, summing to 1.9 min.", "Its runs, timed or not, include those on the perfect crystal, and the semilocal search for the defect's structures."]}}